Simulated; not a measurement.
{"formula": "TiOBr", "space_group": "Pmmn", "property": "relaxed structure and formation energy", "method": {"name": "r²SCAN+U+rVV10 (U = 1.4 eV on Ti)", "program": "dft", "known_error": "On oxides and halides with a U in our tests, it missed measured formation enthalpies by 0.03 eV per atom and volumes by 2% on average. Its competing phases and elements may have used any of our builds. Put on one zero, their energies agreed within 0.13 meV per atom in nine of ten, but about one magnetic run in fifty ended in another state."}, "notes": ["The hull is built from a list of measured and predicted phases of these elements, in the same method. Most of those were relaxed by a learned potential and then loosely by DFT, which in a few left the potential's cell as it was.", "The energies of the metals with a U, and of O₂, F₂ and Cl₂, each have a shift that is fitted to measured formation enthalpies.", "The formation energy is relative to Ti's fitted energy, O₂'s fitted energy and solid Br₂.", "Its gap is called direct or indirect in the zone of the magnetic cell, which is twice as large as the crystal's primitive cell and folds its bands.", "In our tests on six oxides and oxyhalides of Ti or V with one d electron, the gap in r²SCAN with a U was 0.1 to 0.7 eV too narrow in three, but about 0.8 too wide in the three whose measured gaps are only 0.1 to 0.2 eV.", "r²SCAN+U+rVV10 can choose the wrong magnetic order, or give one to a crystal that really has none.", "A U can give moments to a compound with one d electron that really has none, as it does the metal SrVO₃, and VO₂, whose ions really pair."], "caution": "Some of these results are doubtful; see the notes after them.", "structure": {"origin_choice": 2, "cell": {"a": 3.522, "b": 3.777, "c": 8.505}, "sites": [["Ti", "2a", 0.25, 0.25, 0.1106], ["O", "2b", 0.25, 0.75, 0.0495], ["Br", "2b", 0.25, 0.75, 0.6706]], "relaxed_in": "r²SCAN+U+rVV10 (U = 1.4 eV on Ti)", "before_relaxation": {"source": "a measured one from the Crystallography Open Database", "space_group": "Pmmn", "origin_choice": 2, "cell": {"a": 3.487, "b": 3.787, "c": 8.529}, "sites": [["Ti", "2a", 0.25, 0.25, 0.1108], ["O", "2b", 0.25, 0.75, 0.055], ["Br", "2b", 0.25, 0.75, 0.672]]}}, "values": {"formation_energy_eV_per_atom": -2.435, "energy_above_hull_meV_per_atom": 0, "band_gap_eV": 1.3, "gap_is_direct": false, "least_direct_gap_eV": 1.41, "density_g_per_cm3": 4.22, "volume_Å3_per_atom": 18.86, "magnetic_order": "antiferromagnetic", "kind_of_order_is_decided_in_this_method": true, "net_moment_μB_per_formula_unit": 0.0, "dimensions_of_bonding": 2, "is_polar": false, "nearest_neighbours_Å": {"Ti–O": 1.96, "Ti–Br": 2.56}, "neighbours": {"Ti": "4 O (2 at 1.96 and 2 at 2.23 Å, the nearest two 149° apart) and 2 Br at 2.56 Å [TiO₄Br₂ octahedron, uneven bonds, angles 81 to 105°]", "O": "4 Ti (2 at 1.96 and 2 at 2.23 Å, the nearest two 149° apart)", "Br": "2 Ti at 2.56 Å (87° apart)"}, "shortest_distances_of_other_pairs_Å": {"Ti–Ti": 3.2}, "lowest_mixture_of_other_formulas": [{"formula": "Ti4O7", "space_group": "P1", "share_of_atoms": 0.524, "formation_energy_eV_per_atom": -3.248, "structure_is_from": "the Materials Project"}, {"formula": "TiBr2", "space_group": "P-3m1", "share_of_atoms": 0.286, "formation_energy_eV_per_atom": -1.465, "structure_is_from": "the Materials Project"}, {"formula": "TiBr3", "space_group": "P-1", "share_of_atoms": 0.191, "formation_energy_eV_per_atom": -1.432, "structure_is_from": "the Materials Project"}], "energy_above_that_mixture_meV_per_atom": -43}, "measured": ["Measured at an unlisted temperature: a = 3.487 Å, b = 3.787 Å and c = 8.529 Å (Zeitschrift für anorganische und allgemeine Chemie 387, 137, 1972; COD 1523160). The relaxed volume is 0.5% larger. In the measured cell, the relaxed fractional coordinates put every atom within 0.05 Å of its measured place.", "The measured optical gap is about 2 eV, between 4 and 300 K, by optical transmittance, on a single crystal, taken here to be of the form with space group Pmmn (Rückamp, thesis, 2006).", "The measured bulk modulus is 33.7 GPa, at room temperature, by x-ray diffraction under pressure, on a powder (Kuntscher et al., arXiv:0806.2396, 2008).", "The measured slope of the bulk modulus with pressure is 6.9, at room temperature, by x-ray diffraction under pressure, on a powder (Kuntscher et al., arXiv:0806.2396, 2008).", "The measured pressure of the first change of structure is about 14 GPa, at room temperature, by x-ray diffraction, on a powder, to a structure of another, undetermined symmetry (Kuntscher et al., arXiv:0710.4126, 2007).", "Measured: band gap 2.0 eV (single crystal, transmittance edge).", "Measured: band gap 1.65 eV.", "Measured: density 4.24 g/cm³ (orthorhombic, X-ray diffraction).", "Measured: density 4.22 g/cm³ (293 K, pycnometry).", "Measured: optical gap 2.0 eV (roughly, between 4 and 300 K, by optical transmittance, on a single crystal).", "Measured: volume 18.77 Å³/atom (diffraction)."], "notes_on_the_results": {"notes": ["DFT reaches this structure both by itself and after a learned potential has taken the relaxation's first steps. No distortion of lower symmetry was looked for, except any that an order of spins or orbitals brings, so the crystal may be unstable against one.", "Through its 4 O and 2 Br, Ti shares edges with 6 Ti, and corners with 2 Ti (Ti–O–Ti 149°).", "The strongest bonds, judged by their lengths, form layers, and the shortest contact between those is Br–Br at 3.88 Å.", "No other structure of this formula was found to lie lower.", "Occupations of the d shells' natural orbitals, out of 1 for each spin, with U = 1.4 eV on Ti: Ti, majority 0.98, 0.25, 0.20, 0.13, 0.11 and minority 0.22, 0.19, 0.12, 0.10, 0.06.", "The electrons with a U may settle in several states, and this is the lowest that a search found in this cell."]}, "run_times": {"relaxation_and_ground_state": ["r²SCAN+U+rVV10 single point, 17 runs: from 7 s (6 atoms, 80 k-points, spin-polarised) to 32 s (12 atoms, 48 k-points, spin-polarised, light settings) on 4 vCPUs (AMD EPYC), summing to 4.7 min.", "r²SCAN+U+rVV10 single point, 2 runs (24 atoms, spin-polarised, light settings): 15 s (24 k-points) and 34 s (32 k-points) on 16 vCPUs (AMD EPYC).", "r²SCAN+U+rVV10 search for the lowest filling of the orbitals, 3 runs (spin-polarised, light settings): from 25 s to 1.7 min (both of those: 6 atoms, 30 k-points) on 4 vCPUs (AMD EPYC), summing to 2.8 min.", "r²SCAN+U+rVV10 relaxation, 4 runs (spin-polarised): from 18 s (6 atoms, 336 k-points, 2 steps) to 72 s (6 atoms, 336 k-points, 12 steps) on 16 vCPUs (AMD EPYC), summing to 2.4 min.", "r²SCAN+U+rVV10 relaxation, 2 runs (6 atoms, spin-polarised): 13 s (60 k-points, 6 steps) and 34 s (80 k-points, 9 steps) on 4 vCPUs (AMD EPYC).", "r²SCAN+U+rVV10 single point with band energies, 3 runs (12 atoms, 168 k-points, spin-polarised): from 10 s (bands at 61 k-points) to 13 s (bands at 96 k-points) on 16 vCPUs (AMD EPYC), summing to 34 s.", "Together these used 94 vCPU-minutes."]}}